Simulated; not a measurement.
{"material": "amorphous Ta₇₂Hf₁₅Zr₁₃ oxide", "family": "amorphous high-κ oxides", "design": {"base": "Ta", "second": "Hf", "second_percent": 15, "third": "Zr", "third_percent": 13, "fourth": null, "fourth_percent": 0, "nitrogen": 0}, "nominal_atomic_percent": {"Hf": 4.46, "O": 70.24, "Ta": 21.43, "Zr": 3.87}, "method": "One cell of this glass, which learned potentials quenched from the melt and DFT then relaxed. One cell's values scatter about the glass's. Springs kept the hot anions from pairing. So fast a quench leaves more disorder than a real glass has, and the composition may really crystallise or unmix. VASP then calculated the cells in r²SCAN+rVV10 at one k-point, without spin. A learned potential proposes how the ions follow a strain or a field, and directions in which it slides are pinned. That can leave one cell's modulus a fifth too high. The moduli are Voigt's averages, an upper bound. Neighbours are counted within 1.32 times the cation's usual distance to its three nearest anions, and their means are over the cations. The mean bond length averages each kind of bond's median. The formation energy is from the elements' crystals and molecules, with no correction. The electrons' responses are plain r²SCAN's. The spectrum is of independent electrons on a finer mesh, with the empty bands raised by HSE06's shift. Tauc's line is fitted where α is 30,000 to 200,000 per cm, and no gap is given where it ends well below the cells' lowest transitions. The index is at 633 nm, from ε∞ in a finite field, with that spectrum's dispersion.", "check_against_measurements": {"summary": "Against measurements on dense films and bulk glasses of oxides and oxynitrides, this method's mean error, and its root-mean-square error in a change, were: density 1% low and 5% (45 cases); Young's modulus 18% low and 21% (29 cases); index 1% high and 3% (34 cases); dielectric constant κ 3% low and 37% (76 cases); Tauc gap 13% low and 23% (31 cases, and 1 with no value). Over amorphous materials of all sorts, they were 1% high and 2% for 50 bond lengths, and 1% high and 13% for 53 coordination numbers. No formation energy or thermal conductivity was compared.", "properties": {"density": {"bar": "met", "least_change_taken_as_resolved": "12%"}, "Young's modulus": {"bar": "missed, with an error in a change of 21% (23% among films), against a bar of 11% and 64% for predicting no change", "least_change_taken_as_resolved": "26%"}, "refractive index": {"bar": "missed, with an error in a change of 4.1% among films, against a bar of 3.5% and 19% for predicting no change", "least_change_taken_as_resolved": "7%"}, "dielectric constant κ": {"bar": "missed, with an error in a change of 37% (45% among films), against a bar of 15% and 90% for predicting no change", "least_change_taken_as_resolved": "57%"}, "Tauc gap": {"bar": "missed, with an error in a change of 23%, against a bar of 9% and 39% for predicting no change", "least_change_taken_as_resolved": "26%"}, "mean bond length": {"bar": "missed, with an error in a change of 2.7% among films, against a bar of 2% and 22% for predicting no change", "least_change_taken_as_resolved": "4%"}, "mean coordination number": {"bar": "missed, with an error in a change of 13% (15% among films), against a bar of 10% and 69% for predicting no change", "least_change_taken_as_resolved": "17%"}}}, "atoms_in_the_cell": {"Hf": 4, "O": 71, "Ta": 22, "Zr": 4}, "density_g_per_cm3": 7.663, "youngs_modulus_gpa": 104.487, "mean_coordination": 5.8, "mean_bond_length_angstrom": 2.007, "formation_energy_ev_per_atom": -3.18, "static_dielectric_constant": 20.208, "refractive_index": 2.127, "tauc_gap_ev": 4.705, "bulk_modulus_gpa": 73.334, "shear_modulus_gpa": 41.38, "electronic_dielectric_constant": 4.347, "hse06_gap_between_levels_at_gamma_ev": 4.618, "failures": [], "structure_from_the_learned_potential": {"cubic_cell_side_angstrom": 11.089, "positions_angstrom": {"Hf": [[2.12, 6.341, 2.223], [7.919, 1.575, 5.485], [6.974, 7.609, 3.965], [1.291, 1.395, 8.224]], "O": [[0.76, 3.223, 7.109], [6.6, 6.674, 10.388], [10.884, 4.902, 8.802], [7.433, 2.288, 3.581], [0.645, 5.991, 6.745], [3.056, 4.592, 6.694], [3.413, 9.934, 3.442], [1.205, 2.555, 1.983], [3.277, 1.645, 0.318], [7.146, 5.655, 4.653], [6.808, 3.375, 5.69], [1.954, 8.951, 10.477], [8.937, 7.791, 3.463], [10.151, 8.566, 6.222], [8.755, 10.904, 6.34], [0.412, 5.234, 2.537], [0.441, 0.337, 6.856], [5.463, 6.286, 6.638], [1.734, 10.786, 1.367], [2.945, 7.508, 6.344], [7.026, 5.113, 2.031], [1.394, 8.125, 2.448], [1.047, 0.375, 4.077], [1.117, 9.074, 4.988], [9.132, 2.686, 6.792], [4.133, 1.661, 4.364], [8.084, 2.463, 9.446], [7.141, 7.866, 1.721], [2.47, 6.026, 9.141], [4.97, 7.007, 4.034], [1.653, 3.143, 4.491], [10.796, 2.066, 9.257], [7.657, 7.937, 8.217], [5.602, 3.54, 10.736], [3.664, 7.086, 1.014], [9.389, 0.924, 4.146], [8.668, 5.436, 7.084], [10.315, 4.216, 4.923], [5.361, 0.464, 2.199], [7.317, 1.939, 1.1], [1.07, 8.782, 8.032], [10.29, 9.353, 0.306], [0.242, 4.003, 0.046], [8.892, 4.889, 10.826], [0.955, 11.066, 9.814], [6.426, 0.321, 5.177], [5.662, 9.862, 8.187], [5.015, 3.241, 2.265], [2.498, 5.964, 4.125], [1.175, 6.496, 0.233], [4.258, 9.896, 0.325], [3.076, 1.786, 6.908], [2.186, 3.256, 9.373], [4.398, 7.821, 9.384], [9.832, 1.143, 0.8], [4.546, 4.3, 4.777], [9.508, 9.848, 8.66], [5.946, 9.399, 3.442], [10.528, 9.808, 3.004], [6.207, 4.217, 8.164], [7.36, 8.528, 5.665], [8.089, 10.412, 1.98], [2.855, 4.597, 1.096], [9.474, 6.999, 0.89], [10.528, 7.449, 9.52], [5.614, 1.078, 10.226], [9.657, 3.048, 2.416], [4.099, 10.52, 5.945], [5.799, 1.577, 7.589], [6.889, 9.411, 10.676], [3.177, 0.224, 8.902]], "Ta": [[1.989, 3.209, 0.42], [7.698, 6.169, 0.7], [8.569, 9.126, 6.97], [6.877, 5.054, 6.602], [8.694, 1.298, 2.28], [1.753, 4.663, 8.099], [6.24, 8.353, 9.344], [6.302, 2.611, 9.211], [10.971, 9.394, 9.651], [1.092, 7.848, 6.475], [2.931, 7.36, 10.451], [4.894, 10.961, 4.189], [4.564, 0.163, 7.589], [2.73, 10.812, 10.893], [0.138, 3.621, 3.277], [3.212, 2.935, 5.4], [10.632, 5.908, 10.53], [9.333, 8.86, 1.965], [1.589, 9.916, 3.084], [10.148, 4.2, 6.778], [3.945, 6.214, 5.327], [5.378, 2.048, 0.886]], "Zr": [[10.735, 10.685, 5.238], [6.311, 3.974, 3.623], [6.043, 9.744, 1.426], [9.698, 2.711, 10.643]]}}, "structure_relaxed_by_dft": {"cubic_cell_side_angstrom": 11.032, "positions_angstrom": {"Hf": [[2.013, 6.33, 2.199], [7.764, 1.676, 5.532], [6.948, 7.532, 3.884], [1.453, 1.425, 8.248]], "O": [[0.77, 3.165, 7.166], [6.511, 6.591, 10.322], [10.84, 4.825, 8.766], [7.468, 2.492, 3.576], [0.599, 5.935, 6.636], [3.025, 4.611, 6.593], [3.269, 9.903, 3.494], [1.121, 2.495, 1.868], [3.291, 1.615, 0.252], [7.216, 5.625, 4.653], [6.592, 3.454, 5.683], [1.846, 8.897, 10.419], [8.934, 7.674, 3.444], [10.013, 8.584, 6.179], [8.602, 10.911, 6.313], [0.37, 5.159, 2.645], [0.422, 0.481, 6.904], [5.41, 6.171, 6.644], [1.646, 10.787, 1.348], [2.926, 7.522, 6.315], [6.91, 5.11, 2.042], [1.208, 8.113, 2.43], [0.971, 0.451, 4.076], [1.047, 9.107, 4.972], [8.965, 2.783, 6.906], [4.044, 1.597, 4.327], [8.451, 2.202, 9.609], [7.14, 7.798, 1.694], [2.346, 6.155, 9.05], [5.011, 6.756, 3.997], [1.599, 3.11, 4.435], [0.489, 2.145, 10.006], [7.574, 7.778, 8.1], [5.935, 3.367, 10.648], [3.615, 7.102, 1.091], [9.365, 1.099, 4.225], [8.764, 5.56, 6.96], [10.19, 4.031, 4.885], [5.194, 0.37, 2.076], [7.173, 1.646, 1.133], [0.981, 8.75, 7.932], [10.182, 9.274, 0.295], [0.24, 4.224, 0.194], [8.815, 4.8, 10.769], [0.9, 10.897, 9.612], [6.568, 0.359, 4.646], [5.794, 9.829, 8.14], [4.985, 3.155, 2.164], [2.399, 6.081, 4.126], [1.132, 6.571, 0.232], [4.142, 9.775, 0.224], [3.248, 1.841, 6.985], [2.444, 3.423, 9.264], [4.348, 7.791, 9.294], [9.748, 0.93, 0.97], [4.366, 4.241, 4.625], [9.3, 9.809, 8.62], [5.728, 9.198, 3.388], [10.351, 9.866, 3.04], [6.607, 4.192, 8.218], [7.235, 8.507, 5.569], [7.935, 10.264, 2.086], [2.751, 4.592, 1.026], [9.404, 6.914, 0.863], [10.399, 7.387, 9.367], [5.476, 1.118, 9.673], [9.538, 3.041, 2.158], [4.413, 10.617, 6.065], [6.308, 1.515, 7.351], [6.815, 9.327, 10.626], [3.169, 0.214, 8.868]], "Ta": [[1.928, 3.153, 0.296], [7.628, 6.068, 0.668], [8.411, 9.107, 6.911], [6.942, 5.12, 6.57], [8.548, 1.162, 2.379], [1.766, 4.712, 8.052], [6.195, 8.258, 9.272], [6.722, 2.543, 9.103], [10.8, 9.299, 9.543], [1.049, 7.812, 6.384], [2.903, 7.372, 10.439], [4.833, 10.841, 4.213], [4.801, 0.347, 7.796], [2.607, 10.726, 10.789], [0.058, 3.495, 3.23], [3.16, 2.889, 5.354], [10.534, 5.897, 10.481], [9.26, 8.79, 1.967], [1.454, 9.919, 3.06], [10.117, 4.217, 6.751], [3.862, 6.158, 5.314], [5.28, 1.986, 0.827]], "Zr": [[10.628, 10.732, 5.304], [6.209, 4.027, 3.622], [5.891, 9.601, 1.413], [9.85, 2.664, 10.988]]}}, "run_times": ["melt and quench on the learned potential PET-MAD-S 1.6, 6 runs (101 to 104 atoms): 7,560 to 8,219 s each on 4 vCPUs (AMD EPYC).", "r²SCAN+rVV10 relaxation in VASP, 6 runs (101 to 104 atoms): 280 to 1,608 s each on 16 vCPUs (AMD EPYC, Intel Xeon).", "r²SCAN response to a field in VASP, 4 runs (101 to 104 atoms): 1,202 to 1,529 s each on 16 vCPUs (Intel Xeon).", "r²SCAN+rVV10 force constants in VASP, 4 runs (101 to 104 atoms): 557 to 883 s each on 16 vCPUs (AMD EPYC, Intel Xeon).", "r²SCAN+rVV10 elastic constants in VASP, 6 runs (101 to 104 atoms): 881 to 1,257 s each on 16 vCPUs (AMD EPYC, Intel Xeon).", "HSE06 levels in VASP, 4 runs (101 to 104 atoms): 236 to 332 s each on 16 vCPUs (AMD EPYC, Intel Xeon).", "r²SCAN optical spectrum in VASP, 4 runs (101 to 104 atoms): 608 to 1,270 s each on 16 vCPUs (AMD EPYC, Intel Xeon)."]}